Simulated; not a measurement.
{"formula": "CuH4P2O6", "space_group": "P2_1/c", "property": "magnetic ground state among collinear orders", "method": {"name": "r²SCAN", "program": "dft", "known_error": "On insulators without a U in our tests, it told rightly whether a magnet has a net moment or is an antiferromagnet in 124 of 135, missed measured ordered moments by 0.4 μB on average, and gave an order to 9 of 22 that really have none. Its competing phases and elements may have used any of our builds. Put on one zero, their energies agreed within 0.13 meV per atom in nine of ten, but about one magnetic run in fifty ended in another state."}, "notes": ["The moments are spins alone, and a site's is that within a sphere whose radius is about 0.4 of its atom's shortest bond.", "A label such as O1 counts that element's sites, in the structure's order.", "r²SCAN binds monovalent Cu in oxides too weakly against divalent Cu and the metal, by about 0.1 eV for each Cu atom in our test against measurement. So it makes Cu₂O unstable against CuO and Cu, though the real one is stable."], "caution": "Some of these results are doubtful; see the notes after them.", "values": {"magnetic_order": "antiferromagnetic", "kind_of_order_is_decided_in_this_method": true, "net_moment_μB_per_formula_unit": 0.0, "site_moments_μB": {"Cu": [0.73, -0.73], "O1": [0.07, -0.07], "O2": [0.05, -0.05], "O4": [0.04, -0.04], "O6": [0.04, -0.04]}, "list_of_orders": [{"order": "the ground state's order (spins opposed in none of the Cu–Cu pairs at 3.34 Å, none at 5.00 Å and all at 5.15 Å)", "energy_meV_per_magnetic_atom": -1.1}, {"order": "spins opposed in none of the Cu–Cu pairs at 3.34 Å, half at 5.00 Å and all at 5.15 Å", "energy_meV_per_magnetic_atom": -0.2}, {"order": "spins opposed in all of the Cu–Cu pairs at 3.34 Å, all at 5.00 Å and all at 5.15 Å", "energy_meV_per_magnetic_atom": 0.0}, {"order": "parallel spins", "energy_meV_per_magnetic_atom": 0}]}, "structure": {"cell": {"a": 7.506, "b": 9.961, "c": 7.426, "beta": 99.48}, "sites": [["Cu", "4e", 0.1932, 0.0823, 0.0701], ["H", "4e", 0.0115, 0.6212, 0.9195], ["H", "4e", 0.255, 0.6482, 0.3426], ["H", "4e", 0.3748, 0.0861, 0.4662], ["H", "4e", 0.4743, 0.6806, 0.633], ["P", "4e", 0.0362, 0.7034, 0.7734], ["P", "4e", 0.453, 0.0683, 0.7712], ["O", "4e", 0.027, 0.6161, 0.6031], ["O", "4e", 0.1011, 0.1843, 0.2537], ["O", "4e", 0.236, 0.7464, 0.3228], ["O", "4e", 0.3142, 0.0074, 0.877], ["O", "4e", 0.356, 0.1253, 0.585], ["O", "4e", 0.4007, 0.0316, 0.26]], "relaxed_in": "r²SCAN", "starting_structure": "a measured one from the Crystallography Open Database"}, "ground_state": {"method": "r²SCAN", "program": "dft", "energy_above_hull_meV_per_atom": 98}, "notes_on_the_results": {"notes": ["By their coarse meshes of k-points, the list's energies can be several meV off.", "Spins are parallel out to 5.00 Å, and opposed in all of the Cu–Cu pairs at 5.15 Å and in none at 6.55 Å. The spins form (100) layers 2.9 to 4.5 Å apart, two up and two down.", "This is the lowest state found from 14 collinear starts. The list's distances and energies, per Cu, are from rougher runs with fewer k-points, on the structure relaxed from parallel spins. With the full k-points, and relaxed only where that promised a gain, this state lies 1.1 meV per Cu below parallel spins. Relaxing this order promised next to no gain, so its structure is the one to which the parallel start relaxed. The list leaves out further states, from +0.4 up.", "Without a U, the gap in r²SCAN of a compound with moments on an open d shell can be several times too narrow."]}}